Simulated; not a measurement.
{"formula": "RbSmMo2O8", "space_group": "Pbcn", "property": "point defect", "of": {"defect": "Pr on Sm's site"}, "method": {"name": "HSE06 supercell at one k-point, with the atoms held where r²SCAN left them after a search in PBEsol, and corrected for its size, with the 4f electrons of Pr held in the core, as many as Pr³⁺ has", "program": "VASP 6.6.1, with our DFT code for the band gap and the permittivities, and pydefect 0.10.1 for the correction", "known_error": "This sort of defect wasn't checked systematically, but donors' levels deeper than 0.1 eV were 0.3 eV from measured ones on average, and anion vacancies' 0.5 eV; any level at which the 4f shell of Pr gains or loses an electron is missing, and so is any charge that needs one."}, "notes": ["An electron that might trap itself beside it wasn't sought.", "The remaining notes are on the crystal's structure and ground state.", "Sm is calculated as trivalent, with its 4f electrons held in the core, so their moment and levels are left out. Its PAW file is pslibrary's, regenerated with an added f projector that was set by agreement with VASP.", "Sm's empty 4f level may really lie below the conduction band, and narrow the gap.", "The gap in r²SCAN is usually too narrow, unless a real 4f level lies inside it."], "caution": "Some of these results are doubtful; see the notes after them.", "structure": {"cell": {"a": 5.142, "b": 19.161, "c": 8.147}, "sites": [["Rb", "4c", 0, 0.2282, 0.25], ["Sm", "4c", 0, 0.9945, 0.25], ["Mo", "8d", 0.0208, 0.4011, 0.5134], ["O", "8d", 0.1017, 0.3174, 0.9783], ["O", "8d", 0.2253, 0.4037, 0.3393], ["O", "8d", 0.2473, 0.4641, 0.0019], ["O", "8d", 0.2369, 0.41, 0.6834]], "relaxed_in": "r²SCAN", "starting_structure": "a measured one from the Crystallography Open Database"}, "values": {"stable_charges": null, "transition_levels": null}, "ground_state": {"method": "r²SCAN", "program": "our DFT code", "energy_above_hull_meV_per_atom": 0, "magnetic_order_without_4f_moments": "none"}, "notes_on_the_results": {"notes": ["Charges from +2 to −2 were calculated, in a supercell of 96 atoms whose images lie 9.6 Å apart. There, at one mean-value k-point, away from Γ, VASP relaxed 16 defect structures with PBEsol, and then, with r²SCAN, the best at each charge that the defect held. A relaxation stops, often at its first step in the second functional, once it is predicted to gain under 4 meV more in the first or 8 meV in the second, and that gain is counted. One that runs out of steps may have up to 50 meV left. The size correction (after Kumagai and Oba) uses a static permittivity taken as 6.3 to 10.8 by axis. In our DFT code's perturbation theory with r²SCAN a polar vibration is too near zero in frequency to fix the permittivity, and that vibration is taken as real and very soft.", "VASP then ran HSE06 on two of the defect's structures and on the perfect cell, with the atoms held. Those are the states that were stable in r²SCAN or might become so, and the hybrid hasn't tested any other charge. The valence-band top is the perfect cell's highest level, moved by r²SCAN's step from its k-point to the true top, and the gap of 5.1 eV is HSE06's by our DFT code. The 4f electrons of Sm are held in the core, so any band edge, level or trapping that they would bring is left out.", "Its levels in HSE06 aren't settled, since the study in r²SCAN, with self-interaction taken out, traps a hole on it, and the hybrid binds it less than that study does, and by under 0.6 eV if at all, on a structure from that study.", "Counting from the valence-band top, the study from r²SCAN's energies, in the same gap, has (+1/0) at 0.95 eV. That study's energy at a charge of +1 isn't plain r²SCAN's, whose self-interaction tends to spread a carrier. The trapped hole's energy is taken from its orbital, as calculated in the same structure without that carrier. Not all of that study's levels are settled.", "These further numbers aren't settled. By HSE06's own states, at +1 and 0, (+1/0) lies 0.44 eV above the valence-band top.", "The remaining notes are on the crystal's structure and ground state.", "Learned potentials relaxed some other structures of this formula and put them higher, and DFT didn't calculate them, so one may still be lower."]}, "run_times": {"this_property": ["Our DFT code, r²SCAN single point (48 atoms, 12 k-points): 25 s on 4 vCPUs (Intel Xeon).", "Our DFT code, HSE06 single point with band energies (48 atoms, 8 k-points, bands at 1 k-point): 2.6 min on 32 vCPUs (Intel Xeon).", "Our DFT code, r²SCAN single point with band energies (48 atoms, 24 k-points, bands at 4 k-points): 14 s on 16 vCPUs (AMD EPYC).", "Our DFT code, r²SCAN DFPT Γ-point phonons, permittivity and Born charges with their ground state (48 atoms, 12 k-points): 37 min on 16 vCPUs (Intel Xeon).", "pydefect, finite-size charge corrections, 25 runs: 2 to 5 s each on 4 vCPUs, summing to 88 s.", "Its runs, timed or not, include those on the perfect crystal, and the semilocal search for the defect's structures."]}}